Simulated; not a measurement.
{"reaction": "PH2(CF3) → PH + CHF3", "what": "Reductive elimination of H–CF3 from (trifluoromethyl)phosphine, in the gas", "ligands": {"CF3": "trifluoromethyl"}, "about": "Each species is calculated as one uncharged molecule in vacuum, in its lowest form found, whatever its form in a real solid, liquid or vapour. Molecules are chosen to fill series, and some have never been made.", "series": ["Reductive elimination of H–CF3 from MH2(CF3), in the gas", "Reductive elimination of H–X from PH2X, in the gas"], "method": {"program": "The DFT code, in Gaussian basis sets, with all electrons and scalar relativity (X2C).", "structures": "Shapes, conformers and spins were searched with the learned potential OrbMol-v2. The lowest few of each spin were then relaxed in PBE0-D3(BJ), which also gave the harmonic vibrations. That used x2c-TZVPPall on C and H, and the energies' basis on other atoms.", "energies": "Single points on those structures, each with a search for lower electronic states, in x2c-TZVPPall (quadruple zeta from K on) with added diffuse functions, and with no counterpoise correction. Open shells are unrestricted, and so is a singlet where that lowers it. Each species has the spin that is lowest in ωB97M-V, which is the main method. ωB97M(2) is a double hybrid.", "CCSD(T)": "On restricted Hartree–Fock orbitals, in x2c-TZVPPall, plus MP2's change on going to x2c-QZVPPall with added diffuse functions. Hf to Hg instead have cc-pwCVTZ-PP and cc-pwCVQZ-PP, with core potentials. The valence is correlated, with any shells just under it, and the rest is frozen. It isn't extrapolated to a complete basis.", "thermal_terms": "An ideal gas at 1 bar, of rigid rotors with PBE0-D3(BJ)'s unscaled harmonic vibrations. The entropy of modes under about 100 cm⁻¹ is damped by Grimme's formula. Only one conformer counts, so entropies and free energies of floppy molecules are rough. All the methods share these terms, and the spin–orbit shift.", "charges_and_bond_orders": "Intrinsic charges and spin populations come from the DFT code's own form of intrinsic atomic orbitals, and bond orders are Wiberg–Mayer indices in similar orbitals.", "spin_orbit_coupling": "Only degenerate radicals' first-order lowering is counted, from their PBE0 orbitals, or for a free atom from the DFT code's built-in PBE atom."}, "check_against_measurements": "This reaction counts as unchecked, as the check had too few cases like it. On 16 measured enthalpies of reductive elimination (of H2, CH4, SiH4 or a halogen, mostly from groups 13 and 14), ωB97M-V is off by a mean of 11 kJ/mol (3.7%), and passes the marks that were set beforehand.", "check_of_the_search": "Of 139 random reactions that were searched again, with 2.5 times the effort and other random starts, 0 of 263 species and 2 of 32 saddles came out over 4 kJ/mol lower. The largest fall in a barrier was 41 kJ/mol (13%). The reaction enthalpies moved by a mean of 0.1 kJ/mol (0.04%). That leaves out 1 whose repeat hadn't ended.", "doubts": ["Some of these results are doubtful; see the notes after them."], "products_less_reactants": {"enthalpy_at_298_K_kJ_per_mol": {"ωB97M-V": 191.9, "PBE0-D3(BJ)": 178.7, "r²SCAN-D4": 178.6, "ωB97M(2)": 182.9, "CCSD(T)": 170.9}, "agreement": "The 5 values agree on its sign. They span 21 kJ/mol, or 11% of ωB97M-V's.", "its_parts_kJ_per_mol": {"ωB97M-V electronic energy": 191.6, "spin–orbit shift": 0.0, "PBE0-D3(BJ) zero-point energy": -3.3, "heating to 298 K": 3.7}, "PBE0-D3(BJ)_entropy_at_298_K_J_per_mol_K": 144, "ωB97M-V_Gibbs_energy_at_1_bar_kJ_per_mol": {"298 K": 149, "500 K": 120, "700 K": 93}, "D3(BJ)_dispersion's_part_of_PBE0's_value_kJ_per_mol": 5.5}, "barrier": {"path": "One step, in the reactant's spin, in which a hydrogen moves from the centre to the ligand, which leaves. No other mechanism was searched, and one may be faster. No saddle in the product's spin was searched, nor the crossing to it, so the real rate may be higher or lower by powers of ten.", "search": "It's the lowest found in 16 tries with the learned potential OrbMol-v2, refined in ωB97M-V. It was followed downhill to both sides in ωB97M-V too.", "check_against_measurements": "This reaction counts as unchecked, as the check had too few cases like it. A check on 9 measured activation energies (of β-hydride elimination from alkyls of B, Al and Ga, and of the decay of SiH4, Si2H6 and GeH4) missed its marks, as only 5 gave a saddle in PBE0. With ωB97M-V added for such saddles, 9 of the same cases give one, and ωB97M-V is off by a mean of 10 kJ/mol (6.3%), and most on Si2H6, whose saddle lies under its products. Its changes between like molecules are 83% off, and too few are clear for a verdict.", "notes": ["PBE0-D3(BJ) gave no saddle here that could be followed down to both sides, so for this barrier the structures and vibrations of the saddle and the reactants are ωB97M-V's.", "The saddle is a singlet, and leads to products of that spin or to their complex. Reaching the triplet product needs a change of spin, and a saddle in that spin may lie lower."], "from_the_separate_reactants_to_the_saddle_without_tunnelling": {"enthalpy_at_298_K_kJ_per_mol": {"ωB97M-V": 304.7, "PBE0-D3(BJ)": 298.3, "r²SCAN-D4": 292.7, "ωB97M(2)": 307.6, "CCSD(T)": 303.6}, "agreement": "The 5 values agree on its sign. They span 15 kJ/mol, or 5% of ωB97M-V's.", "its_parts_kJ_per_mol": {"ωB97M-V electronic energy": 309.3, "spin–orbit shift": 0.0, "ωB97M-V zero-point energy": -4.4, "heating to 298 K": -0.1}, "ωB97M-V_entropy_at_298_K_J_per_mol_K": 9, "ωB97M-V_Gibbs_energy_at_1_bar_kJ_per_mol": {"298 K": 302, "500 K": 301, "700 K": 300}, "D3(BJ)_dispersion's_part_of_PBE0's_value_kJ_per_mol": 0.2}, "saddle_in_ωB97M-V_with_PBE0's_charges_and_orders": {"imaginary_wavenumber_cm⁻¹": 226, "breaking": [{"bond": "P–H", "length_Å": 1.643, "order": 0.32}, {"bond": "P–C", "length_Å": 2.488, "order": 0.3}], "forming": [{"bond": "C–H", "length_Å": 1.209, "order": 0.6}], "moving_hydrogen's_intrinsic_charge_e": 0.13, "centre's_intrinsic_charge_e": -0.1, "atoms_Å": "P 0.000 0.000 0.000; H -0.896 1.245 -0.589; H -1.241 -0.682 -0.057; F -1.818 2.480 -1.719; C -1.000 1.423 -1.780; F 0.128 1.800 -2.355; F -1.596 0.479 -2.482"}}, "rates": {"method": "Transition-state theory for this one path, with no tunnelling or recrossing. It's capped where the step or its reverse would outrun the collisions of hard spheres 5 Å across. No saddle in the product's spin was searched, nor the crossing to it, so the real rate may be higher or lower by powers of ten. It's the forward rate alone, in the high-pressure limit, so a small molecule at a reactor's pressure can be far slower, and a surface far faster. The rates aren't checked against measurements, and an error of 10 kJ/mol changes one 8-fold at 300 °C. The methods share their entropies, whose error can be tenfold too, and isn't in the spread.", "200 °C": {"log10_of_the_rate_per_s": {"ωB97M-V": -20.2, "PBE0-D3(BJ)": -19.5, "r²SCAN-D4": -18.9, "ωB97M(2)": -20.5, "CCSD(T)": -20.1}, "spread_across_methods_in_powers_of_ten": 1.6, "in_ωB97M-V": {"set_by": "the saddle", "ΔH_kJ_per_mol": 304, "log10_of_the_prefactor_of_exp(−ΔH/RT)_per_s": 13.3}}, "300 °C": {"log10_of_the_rate_per_s": {"ωB97M-V": -14.3, "PBE0-D3(BJ)": -13.7, "r²SCAN-D4": -13.2, "ωB97M(2)": -14.5, "CCSD(T)": -14.2}, "spread_across_methods_in_powers_of_ten": 1.4, "in_ωB97M-V": {"set_by": "the saddle", "ΔH_kJ_per_mol": 303, "log10_of_the_prefactor_of_exp(−ΔH/RT)_per_s": 13.3}}, "400 °C": {"log10_of_the_rate_per_s": {"ωB97M-V": -10.1, "PBE0-D3(BJ)": -9.6, "r²SCAN-D4": -9.2, "ωB97M(2)": -10.4, "CCSD(T)": -10.0}, "spread_across_methods_in_powers_of_ten": 1.2, "in_ωB97M-V": {"set_by": "the saddle", "ΔH_kJ_per_mol": 302, "log10_of_the_prefactor_of_exp(−ΔH/RT)_per_s": 13.3}}}, "species": [{"species": "PH2(CF3)", "name": "(trifluoromethyl)phosphine", "formula": "CH2F3P", "spin": "singlet", "starts_relaxed": {"by the learned potential": 24, "by DFT, until clearly higher": 4}, "in_PBE0-D3(BJ)": {"bonds_to_the_centre": [{"ligand": "H", "count": 2, "distances_Å": {"P–H": 1.417}, "bond_order": 0.98, "relaxed_force_constant_N_per_m": 338, "ligand's_intrinsic_charge_e": 0.02}, {"ligand": "CF3", "count": 1, "distances_Å": {"P–C": 1.882}, "bond_order": 0.94, "relaxed_force_constant_N_per_m": 268, "ligand's_intrinsic_charge_e": -0.19}], "angles_degrees": {"C–P–H": [93], "H–P–H": [94]}, "centre's_charge_e": {"intrinsic": 0.16, "Bader": 1.55}, "dipole_moment_D": 1.83, "highest_filled_level_eV": -8.53, "orbital_gap_eV": 8.02, "zero_point_energy_kJ_per_mol": 84.2, "entropy_at_298_K_J_per_mol_K": 312, "strongest_harmonic_infrared_bands_[cm⁻¹,km/mol]": [[818, 37], [844, 40], [1168, 471], [1193, 217], [2432, 30]], "atoms_Å": "P 0.000 0.000 0.000; H -0.240 -0.806 1.141; H -0.066 1.211 0.733; F 2.287 -1.343 -0.193; C 1.869 -0.124 0.180; F 2.329 0.087 1.419; F 2.468 0.770 -0.620"}}, {"species": "PH", "name": "phosphorus monohydride", "formula": "HP", "spin": "triplet", "⟨S²⟩_in_ωB97M-V": 2.004, "spins_tried": ["singlet", "triplet"], "starts_relaxed": {"by the learned potential": 18, "by DFT, until clearly higher": 2}, "in_PBE0-D3(BJ)": {"bonds_to_the_centre": [{"ligand": "H", "count": 1, "distances_Å": {"P–H": 1.427}, "bond_order": 1.0, "relaxed_force_constant_N_per_m": 323, "ligand's_intrinsic_charge_e": 0.02}], "centre's_charge_e": {"intrinsic": -0.02, "Bader": 0.52}, "centre's_intrinsic_spin_population": 2.04, "dipole_moment_D": 0.44, "highest_filled_level_eV": -7.4, "orbital_gap_eV": 4.52, "zero_point_energy_kJ_per_mol": 14.2, "entropy_at_298_K_J_per_mol_K": 196, "strongest_harmonic_infrared_bands_[cm⁻¹,km/mol]": [[2372, 63]], "atoms_Å": "P 0.000 0.000 0.000; H -0.622 0.498 1.184"}}, {"species": "CHF3", "name": "trifluoromethane", "formula": "CHF3", "smiles": "FC(F)F", "spin": "singlet"}], "notes_on_the_results": {"doubts": ["The DFT code warned of the saddle in ωB97M-V (changed spin), so that method's value is less sure.", "The DFT code warned of the saddle in ωB97M(2) (changed spin), so that method's value is less sure.", "The DFT code warned of the saddle in r²SCAN-D4 (changed spin), so that method's value is less sure."]}, "run_times": ["search over shapes, conformers and spins, with the learned potential OrbMol-v2, 3 runs (2 to 7 atoms): 18 to 26 s each on 4 vCPUs (AMD EPYC).", "PBE0-D3(BJ) relaxations and vibrations, in the DFT code, 3 runs (2 to 7 atoms): 7 to 84 s each on 4 vCPUs (AMD EPYC).", "single points in four functionals, with PBE0's charges and bond orders, in the DFT code, 5 runs (2 to 7 atoms): 8 to 89 s each on 4 vCPUs (AMD EPYC).", "CCSD(T) in a triple-zeta basis, and MP2 in a quadruple-zeta one, in the DFT code, 3 runs (7 atoms): 28 to 40 s each on 8 vCPUs (AMD EPYC).", "CCSD(T) in a triple-zeta basis, and MP2 in a quadruple-zeta one, in the DFT code, 2 runs (2 to 5 atoms): 4 to 17 s each on 4 vCPUs (AMD EPYC).", "search for the saddle point, with the learned potential OrbMol-v2 (7 atoms): 59 s on 4 vCPUs (AMD EPYC).", "PBE0-D3(BJ) saddle search and vibrations, in the DFT code (7 atoms): 962 s on 4 vCPUs (AMD EPYC).", "ωB97M-V saddle search, relaxations and vibrations, in the DFT code (7 atoms): 479 s on 4 vCPUs (AMD EPYC)."]}